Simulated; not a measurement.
{"material": "amorphous Ti₉₁Bi₉ oxide", "nominal_atomic_percent": {"Bi": 3.05, "O": 66.16, "Ti": 30.8}, "how_its_cells_were_made": "The learned potential PET-MAD-S 1.6 cooled 6 melts of about 100 atoms (starting temperature 2700 to 3300 K) at 60 to 72 K/ps, with its pressure corrected to DFT's, to 45% of their starting temperature, and then to 300 K in a few ps. VASP, in r²SCAN+rVV10 without spin, then relaxed each glass's atoms and volume at 0 K. Springs kept the hot anions from pairing. So fast a quench leaves more disorder than a real glass has, and the composition may really crystallise or unmix.", "cell": "Number 1 of 6. One cell's values scatter about the glass's.", "atoms_in_the_cell": {"Bi": 4, "O": 68, "Ti": 31}, "structure": {"method": "A learned potential's quench, last relaxed in r²SCAN+rVV10 by our DFT code.", "cubic_cell_side_angstrom": 10.717, "positions_angstrom": {"Bi": [[5.32, 10.17, 3.77], [4.35, 8.53, 9.26], [1.92, 2.88, 0.62], [0.58, 7.92, 8.89]], "O": [[6.21, 1.96, 0.24], [2.07, 6.66, 5.49], [3.83, 1.94, 0.71], [5.88, 3.89, 6.86], [1.09, 5.03, 2.05], [2.17, 9.14, 9.73], [4.96, 3.62, 9.33], [6.34, 8.1, 10.51], [0.44, 10.47, 2.17], [3.13, 2.01, 8.77], [0.01, 5.63, 7.87], [9.89, 0.62, 4.86], [4.7, 10.63, 5.93], [2.84, 4.8, 10.35], [3.71, 8.35, 6.91], [1.65, 7.99, 1.25], [7.25, 8.04, 5.1], [5.47, 1.55, 7.95], [8.42, 0.55, 10.26], [1.76, 0.74, 4.69], [7.54, 5.44, 5.02], [2.34, 6.79, 8.33], [2.65, 4.12, 4.34], [8.18, 1.24, 7.31], [1.33, 0.91, 10.41], [9.84, 8.6, 0.67], [2.94, 4.56, 7.51], [1.63, 2.39, 2.78], [4.17, 4.06, 2.02], [9.72, 7.46, 6.22], [3.59, 2.33, 6.01], [10.58, 10.67, 8.49], [4.78, 8.46, 2.23], [5.86, 6.1, 3.02], [5.49, 3.66, 4.08], [3.16, 6.49, 2.74], [3.34, 9.2, 4.3], [4.71, 5.95, 5.51], [9.25, 9.74, 6.69], [10.65, 5.47, 4.99], [7.05, 0.27, 5.05], [7.5, 7.6, 1.9], [6.15, 5.4, 0.34], [2.07, 0.14, 7.3], [4.01, 6.87, 0.2], [10.64, 2.96, 4.46], [9.35, 1.63, 2.35], [7.79, 6.46, 7.35], [8.94, 3.87, 6.82], [8.66, 8.66, 8.98], [4.31, 1.4, 3.33], [8.62, 6.18, 10.52], [8.69, 9.79, 3.02], [8.43, 5.19, 2.67], [4.74, 10.49, 9.93], [1.02, 8.38, 3.54], [6.82, 9.63, 7.6], [0.19, 1.81, 6.94], [9.55, 7.41, 3.62], [5.11, 6.16, 8.18], [6.79, 0.97, 2.43], [0.91, 3.25, 9.07], [8.73, 3.35, 0.2], [6.93, 3.43, 1.98], [0.83, 6.22, 10.26], [3.0, 10.09, 1.68], [1.06, 9.02, 6.02], [8.06, 2.57, 4.58]], "Ti": [[10.12, 8.86, 2.44], [0.89, 4.35, 3.83], [7.79, 6.89, 3.63], [0.17, 10.59, 6.43], [4.24, 3.08, 7.49], [5.66, 7.19, 1.34], [4.81, 1.5, 9.8], [8.18, 0.71, 3.62], [4.75, 5.27, 9.84], [4.34, 5.13, 3.56], [3.3, 6.45, 6.73], [6.37, 0.45, 6.79], [8.02, 1.79, 0.85], [1.34, 1.44, 8.55], [9.3, 2.31, 6.11], [0.44, 7.44, 4.98], [2.89, 8.36, 2.71], [1.54, 4.95, 8.8], [2.94, 2.13, 4.34], [0.31, 1.24, 3.41], [8.21, 7.9, 10.65], [2.09, 6.17, 0.94], [8.05, 8.29, 6.73], [7.93, 4.83, 0.9], [7.26, 3.99, 3.81], [3.02, 9.79, 6.07], [1.66, 9.98, 0.63], [8.75, 10.54, 8.59], [6.19, 5.56, 6.61], [9.45, 5.6, 6.62], [5.21, 2.5, 1.94]]}}, "density": {"method": "The volume that VASP's r²SCAN+rVV10 gave after the learned potential's quench.", "known_error": "It was 4% from the measured density (root mean square) in 45 oxide glasses and dense films.", "g_per_cm3": 4.6}, "thermal_conductivity": {"method": "Calculated by the harmonic theory of Allen and Feldman, in r²SCAN+rVV10 without spin, by our plane-wave PAW DFT code. That relaxed the cell's atoms again at its volume, to 0.003 eV/Å, and found its force constants by perturbation theory, at 500 eV and Γ. They were interpolated to 4×4×4 wavevectors, with the long-ranged forces of the Born charges. A mode's diffusivity sums its couplings to the others by the heat flux, and we gave that sum's delta function a Gaussian's standard deviation of 1.2 meV, which is four spacings of the lower half of the modes. The modes have Bose–Einstein statistics, and the structure is frozen at every temperature. Anharmonicity, the long free paths of sound waves, any electrons' heat and a film's interfaces are left out.", "known_error": "It usually reads low, and it failed its check on films. For about 55 bulk oxide glasses at room temperature, it gave a median 0.8 of the measured value, and 0.65 to 1.1 for eight in ten. About a quarter of those were measured as diffusivities, which we multiplied by our own heat capacities. For 19 oxide and nitride films the median was 0.8 too, but that range was 0.5 to 1.6, and it predicted the changes between one laboratory's films no better than assuming none. In–Zn and In–Ga–Zn oxides read 0.45 to 0.75, and no oxide of Hf or Zr could be checked. Other temperatures are nearly unchecked, and the cold values can be much lower still, as Si₃N₄'s was at 100 K.", "at_300_k_w_per_m_k": 1.03, "along_x_y_and_z_at_300_k_w_per_m_k": [1.0, 1.06, 1.02], "by_temperature_w_per_m_k": {"100 K": 0.428, "150 K": 0.654, "200 K": 0.821, "250 K": 0.94, "300 K": 1.03, "400 K": 1.13, "500 K": 1.19, "600 K": 1.23}}, "dielectric_response": {"method": "Perturbation theory in r²SCAN+rVV10 by our DFT code, on a shifted 2×2×2 mesh, with the ions' part from the harmonic modes at Γ. One soft mode can dominate that part in a cell.", "known_error": "These weren't themselves checked against measurements. In 356 oxide cells both constants were a median 2% above those of a method in VASP, whose static constant erred by about 25% against measured oxides. That one was 1.6 to 1.8 times too high for five of nine films with much La or Zr, and only 0.4 to 0.6 of the four highest measured constants, those of Nb₂O₅, SrTa₂O₆, LaLuO₃ and a bismuth borate.", "electronic_dielectric_constant": 5.64, "static_dielectric_constant": 32.2, "mean_born_charges_e": {"Bi": 4.75, "O": -2.72, "Ti": 5.36}}, "run_times": ["r²SCAN+rVV10 relaxation, perturbation theory with a field and Allen–Feldman sums in our DFT code (103 atoms): 713 s on 16 vCPUs (AMD EPYC)."]}